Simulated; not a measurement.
{"formula": "InSiTe3", "space_group": "P-31m", "property": "phonon-limited carrier mobility", "of": {"carriers": "holes"}, "method": {"name": "Iterated Boltzmann equation with all phonons and electron–phonon matrix elements in PBEsol at the structure given, dipoles and quadrupoles included, on bands that our own script fitted to HSE06's, with spin–orbit coupling in the bands but not in the permittivities", "program": "ABINIT 10.8.3, and our DFT code for HSE06's bands", "known_error": "It leaves out defects, dopants and two-phonon scattering, and in our tests on ten mobilities it gave 0.7 to 3.2 times the measured value, and typically 1.7 times. None of those ten was across layers, where GaSe's electrons got 5 to 6.5 times their measured mobility."}, "notes": ["The conductivity mass is the harmonic mean over three axes.", "Values without an axis are means over directions.", "The phonon that bends the layers is hard to interpolate, and our own script may have corrected it, which moved that phonon by 15 to 27% in two tests.", "The acoustic phonons' share is that of the resistivity's mean over directions, on the coarser mesh of wavevectors.", "The remaining notes are on the crystal's structure and ground state.", "Without spin–orbit coupling, a narrow gap in r²SCAN+rVV10 of a compound of Sb, Te, Hg or Tl can be too wide as well as too narrow.", "With spin–orbit coupling a gap in r²SCAN+rVV10 is usually too narrow, so it needn't be nearer the real one than the gap without."], "values": {"drift_mobility_300K_cm2_per_V_s": 230, "drift_mobility_by_axis_300K_cm2_per_V_s": {"a": 290, "c": 120}, "weighted_mobility_300K_cm2_per_V_s": 51, "diffusion_coefficient_300K_cm2_per_s": 5.9, "momentum_relaxation_time_300K_fs": 40, "acoustic_branches_share_of_resistance_to_nearest_5_percent": 5, "conductivity_mass_300K_in_electron_masses": 0.31, "conductivity_mass_by_axis_300K_in_electron_masses": {"a": 0.22, "c": 1.3}, "density_of_states_mass_of_all_valleys_300K_in_electron_masses": 0.36, "effective_density_of_states_300K_1e19_per_cm3": 0.55, "modelled_seebeck_coefficient_at_1e18_per_cm3_300K_microvolt_per_K": 350, "modelled_highest_power_factor_300K_microwatt_per_cm_K2": 9.5, "electronic_permittivity": 11.8, "static_permittivity": 19.0, "highest_phonon_energy_meV": 60}, "structure": {"cell": {"a": 7.077, "c": 7.213}, "sites": [["In", "2c", "1/3", "2/3", 0], ["Si", "2e", 0, 0, 0.1602], ["Te", "6k", 0.3388, 0, 0.2626]], "relaxed_in": "r²SCAN+rVV10", "starting_structure": "a calculated one from the Materials Project"}, "ground_state": {"method": "r²SCAN+rVV10", "program": "our DFT code", "energy_above_hull_meV_per_atom": 0, "magnetic_order": "none"}, "notes_on_the_results": {"notes": ["The holes lie in one valley at A. The band's next maximum is 0.12 eV further from the gap, in two valleys near k = (0.33, 0.33, 0.06) in the cell's reciprocal vectors. HSE06 can misplace one valley against another by 0.1 eV, which could change the mobility severalfold. The valleys' places and number are PBEsol's.", "The permittivities are PBEsol's, with its gap widened by 0.58 eV, as much as HSE06 widens it between PBEsol's edges. 1/ε∞ − 1/ε₀, together with the polar phonons' energy, sets how strongly those of long wavelength scatter. At shorter wavelengths the scattering keeps more of PBEsol's own screening.", "The Seebeck coefficient and the power factor are from a model with these carriers alone, in which the conductivity is a power of the energy, fitted to the Boltzmann equation's solution. The power factor is the highest within the doping that the model covers, at about 10¹⁹ per cm³. The model leaves out scattering by dopants, screening by their carriers, and phonon drag. In our tests on 19 samples of seven crystals, within the doping that it covers, it gave 0.3 to 1.4 times the measured Seebeck coefficients, and typically 0.8 times. It gave 1.2 to 6 times four measured power factors.", "With PBEsol's own bands (conductivity mass 0.3 mₑ) and electronic permittivity (14.1), the mobility would be about 1.2 times as high. With a third as many wavevectors for the carriers, the mobility is 6% higher. That is for the mean. The coarser mesh gives 300 in the basal plane and 140 along c."]}, "run_times": {"this_property": ["ABINIT, PBEsol search for band valleys with its ground state (10 atoms, bands with spin–orbit coupling): 27 min on 32 vCPUs (Intel Xeon).", "ABINIT, PBEsol DFPT electron–phonon coupling with its ground state and iterative Boltzmann mobilities (10 atoms, 3×3×3 q-mesh, k-meshes up to 46×46×18 near the band edge, bands with spin–orbit coupling): 4.5 h on 60 vCPUs (Intel Xeon)."]}}